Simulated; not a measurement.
{"formula": "PtTe2Se2", "space_group": "C2/m", "property": "optical response and colour of a metal", "method": {"name": "r²SCAN+rVV10", "program": "dft", "known_error": "In our tests on 21 metals, its reflectance near 633 nm missed the measured one by 4 percentage points in the median, but by 19 to 28 in copper, TiN and AuAl₂, and in an earlier test by 38 in VN."}, "notes": ["The spectrum is that of independent particles, without local fields or spin–orbit coupling. The free electrons' damping isn't calculated, but taken as 0.1 eV. The transitions between bands are smeared by 0.1 eV, and their lifetimes, which would smooth peaks and dips, are left out.", "A reflectance is a flat surface's at normal incidence, and the colour is that of its mirror reflection in daylight. They and ε are means over polarisations. The film is free-standing and has that mean ε, and the sunlight is AM1.5G. The sphere is far smaller than the wavelength, and a value for a range is a mean over photon energy.", "Local fields would change ε most for light polarised perpendicular to its layers.", "The lowest plasmon is taken as the first energy at which ε₁ rises through zero with an ε₂ under 2, or under 5 if that zero is sharp. The strongest peak of energy loss can lie far higher. Over 8 eV ε₁ often grazes zero, so the plasmon can be many eV wide, and another zero could have counted. Its energy hasn't been tested against measurement."], "values": {"unscreened_plasma_energy_of_free_electrons_eV": 2.17, "least_unscreened_plasma_energy_over_polarisations_eV": 1.53, "polarisation_of_plasmon_and_onset": "in the direction in which the crystal conducts best", "lowest_plasmon_eV": 18.0, "interband_onset_eV": null, "reflectance_percent": {"450 nm": 42, "550 nm": 47, "633 nm": 48, "650 nm": 48}, "permittivity_at_633_nm": {"ε1": 7.1, "ε2": 18}, "interband_ε2": {"0.5 eV": 15, "0.75 eV": 13, "1 eV": 12, "1.25 eV": 17, "1.5 eV": 16, "2 eV": 18, "3 eV": 11, "5 eV": 6.2}, "colour_CIELAB": {"L*": 74, "a*": 1, "b*": 5, "C*": 5}, "sunlight_absorbed_by_an_opaque_piece_percent": 56, "daylight_through_a_10_nm_film_percent": 29, "width_of_hyperbolic_range_eV": 0.0, "absorption_of_a_small_sphere_in_water_um2_per_um3": {"400 to 700 nm": 17, "700 to 1350 nm": 4.4}, "mean_interband_ε2_from_800_to_2500_nm": 15}, "structure": {"cell": {"a": 10.241, "b": 4.052, "c": 6.678, "beta": 94.61}, "sites": [["Pt", "2a", 0, 0, 0], ["Te", "4i", 0.3948, 0, 0.7749], ["Se", "4i", 0.1496, 0, 0.7183]], "relaxed_in": "r²SCAN+rVV10", "starting_structure": "a calculated one from the Alexandria database"}, "ground_state": {"method": "r²SCAN+rVV10", "program": "dft", "energy_above_hull_meV_per_atom": 105, "magnetic_order": "none"}, "notes_on_the_results": {"notes": ["The free electrons' plasma energy is 2.17 eV (2.4 along b, 2.4 nearly perpendicular to the bc plane and 1.5 at 3° from c). The plasmon is given for light polarised in the direction in which the crystal conducts best. That polarisation's ε₁ first rises through zero at 0.75 eV, but with an ε₂ of 14 that is too damped to count as a plasmon. The lowest zero that is sharp, or has little loss, is the plasmon at 18.00 eV.", "Up to 8 eV, the mean ε₂ of the transitions between bands has local peaks of 16 at 0.5 eV and 18 at 1.9 eV. For light polarised in the direction in which the crystal conducts best, the ε₂ of the transitions between bands is already over 1 at 0.3 eV, the lowest energy that is looked at, so no onset is given. A clear window, in which it stays under 1 just above the plasmon, is looked for only where the plasmon lies under 5 eV.", "At 633 nm, by axis, ε is 1.6 + 26i at 36° from a, 4.2 + 15i along b and 15 + 13i at 32° from c. Depending on the polarisation, the reflectance runs from 43 to 57%, a contrast of 14 points.", "Between 0.5 and 5 eV, a small sphere of it in water absorbs with its most prominent peak at 3.84 eV, where its cross-section for each volume is 38 μm² per μm³ and ε is 0.39 + 3.9i for the polarisation that absorbs most. The sphere's plasmon needs ε₁ near −3.5 and a small ε₂.", "From 4.20 eV to 8 eV, the highest that is looked at, ε₁ is negative for one polarisation and positive for another, and that is the widest of several such stretches. But to count as hyperbolic it has to be larger in size than ε₂ in both, and no such range is 0.05 eV wide. Within that stretch it comes nearest at 5.52 eV, where ε is −6.2 + 6.8i nearly perpendicular to the bc plane and 4.5 + 5.3i along b."]}, "run_times": {"this_property": ["r²SCAN+rVV10 single point with independent-particle optics (5 atoms, 540 k-points, 270-point k-mesh for the optics, 86 bands, k·p interpolation between the k-points): 78 s on 4 vCPUs (Intel Xeon)."]}}